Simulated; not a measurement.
{"formula": "CaSc2Se4", "space_group": "P2/m", "property": "relaxed structure and formation energy", "method": {"name": "r²SCAN+rVV10", "program": "dft", "known_error": "On compounds with a large volume per atom in our tests, it missed measured formation enthalpies by 0.06 eV per atom and volumes by 1.7% on average. Its competing phases and elements may have used any of our builds. Put on one zero, their energies agreed within 0.13 meV per atom in nine of ten, but about one magnetic run in fifty ended in another state."}, "notes": ["A learned potential took the relaxation's first steps, and DFT finished it. No distortion of lower symmetry was looked for, except any that an order of spins or orbitals brings, so the crystal may be unstable against one.", "The hull is built from a list of measured and predicted phases of these elements, in the same method. Most of those were relaxed by a learned potential and then loosely by DFT, which in a few left the potential's cell as it was.", "In our tests the cohesive energies of 22 transition metals missed by 0.4 eV per atom on average, and a compound carries its elements' errors in proportion.", "A label such as Sc1 counts that element's sites, in the structure's order.", "The formation energy is relative to fcc Ca, hcp Sc (ferromagnetic in r²SCAN+rVV10, unlike the real metal; the moments lower that metal by about 40 meV per Sc atom) and trigonal Se."], "caution": "Some of these results are doubtful; see the notes after them.", "structure": {"cell": {"a": 6.645, "b": 3.921, "c": 7.064, "beta": 107.6}, "sites": [["Ca", "1a", 0, 0, 0], ["Sc", "1f", 0, 0.5, 0.5], ["Sc", "1g", 0.5, 0, 0.5], ["Se", "2m", 0.242, 0, 0.7231], ["Se", "2n", 0.2637, 0.5, 0.2692]], "relaxed_in": "r²SCAN+rVV10", "before_relaxation": {"source": "a calculated one, made by putting other elements into a structure from the Materials Project or the Crystallography Open Database and relaxing it with the learned potential PET-OMat", "space_group": "P2/m", "cell": {"a": 6.692, "b": 3.948, "c": 7.169, "beta": 107.33}, "sites": [["Ca", "1a", 0, 0, 0], ["Sc", "1f", 0, 0.5, 0.5], ["Sc", "1g", 0.5, 0, 0.5], ["Se", "2m", 0.2406, 0, 0.7208], ["Se", "2n", 0.2642, 0.5, 0.2709]]}}, "values": {"formation_energy_eV_per_atom": -2.066, "energy_above_hull_meV_per_atom": 13, "cohesive_energy_eV_per_atom": 5.13, "band_gap_eV": 1.01, "gap_is_direct": true, "least_direct_gap_eV": 1.01, "density_g_per_cm3": 4.22, "volume_Å3_per_atom": 25.06, "magnetic_order": "none", "dimensions_of_bonding": 3, "is_polar": false, "nearest_neighbours_Å": {"Sc–Se": 2.66, "Ca–Se": 2.88}, "neighbours": {"Ca": "6 Se (2 at 2.88 and 4 at 2.92 Å) [CaSe₆ octahedron, angles 84 to 96°]", "Sc1": "6 Se (4 at 2.72 and 2 at 2.73 Å) [ScSe₆ octahedron]", "Sc2": "6 Se (2 at 2.66 and 4 at 2.72 Å) [ScSe₆ octahedron]", "Se1": "3 Sc (1 at 2.66 and 2 at 2.72 Å) and 1 Ca at 2.88 Å", "Se2": "3 Sc (2 at 2.72 and 1 at 2.73 Å) and 2 Ca at 2.92 Å"}, "shortest_distances_of_other_pairs_Å": {"Sc–Sc": 3.86, "Ca–Ca": 3.92}, "lowest_mixture_of_other_formulas": [{"formula": "Sc2Se3", "space_group": "Fddd", "share_of_atoms": 0.714, "formation_energy_eV_per_atom": -1.976, "structure_is_from": "the Materials Project"}, {"formula": "CaSe", "space_group": "Fm-3m", "share_of_atoms": 0.286, "formation_energy_eV_per_atom": -2.337, "structure_is_from": "the Materials Project"}], "energy_above_that_mixture_meV_per_atom": 13}, "notes_on_the_results": {"notes": ["Through its 6 Se, Ca shares edges with 2 Ca and 6 Sc, and corners with 6 Sc. Through its 6 Se, Sc1 shares edges with 4 Ca and 6 Sc. Through its 6 Se, Sc2 shares edges with 2 Ca and 6 Sc, and corners with 6 Ca.", "Another structure of this formula, one built by analogy with a form of CaSc₂S₄, in space group Pnma, lies 6 meV per atom below the crystal. That structure has a formation energy of −2.072 eV per atom and 23.5 Å³ per atom, and is listed with 28 atoms in its primitive cell. On its own mesh of k-points, that structure's gap is 1.2 eV in r²SCAN+rVV10.", "No moments survive from a start with parallel spins.", "The band gap is direct, at Γ.", "At its size, the gap in r²SCAN+rVV10 is typically 20 to 40% too narrow, by our tests, and can be under half the real one."]}, "run_times": {"relaxation_and_ground_state": ["r²SCAN+rVV10 single point, 2 runs (7 atoms): 11 s (54 k-points, spin-polarised) and 16 s (240 k-points) on 4 vCPUs (AMD EPYC).", "r²SCAN+rVV10 relaxation (7 atoms, 54 k-points, 5 steps): 11 s on 4 vCPUs (AMD EPYC).", "r²SCAN+rVV10 single point with band energies (7 atoms, 54 k-points, bands at 127 k-points): 7 s on 16 vCPUs (AMD EPYC).", "r²SCAN+rVV10 single point with band energies (7 atoms, 54 k-points, bands at 5 k-points): 10 s on 4 vCPUs (AMD EPYC).", "Together these used 5.1 vCPU-minutes."]}}